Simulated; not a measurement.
{"formula": "MgH2", "space_group": "P4_2/mnm", "property": "the gap and the moments in HISS, a hybrid with two range separations", "method": {"name": "a middle-range hybrid, starting from the crystal as relaxed in r²SCAN", "program": "dft", "run_in": "HISS", "in_general": "HISS has exact exchange only at middle range (Lucero et al., 2012). Spin–orbit coupling and zero-point motion are left out. Allowing for those, in our tests it usually beat HSE06 in main-group semiconductors above 1.5 eV (tetrahedral ones mostly within 0.3), copper and silver halides, and wide-gap ionic crystals, though there it stays too narrow. Narrower gaps were too wide, and transition-metal oxides' by up to 3 eV. The DFT code gives the levels and the moments, and our own scripts find the band edges among them.", "caveats": ["The authors of HISS fitted its three parameters partly to the band gaps of a small set of solids, and this crystal may have been among them."]}, "notes": ["The DFT code calculated the crystal as relaxed in r²SCAN, with no atom moved, in HISS, which has exact exchange only at middle range, on PBE: at most 36%, where two electrons are 0.8 Å apart, and none where they meet or are far apart."], "structure": {"cell": {"a": 4.484, "c": 2.997}, "sites": [["Mg", "2a", 0, 0, 0], ["H", "4f", 0.3047, 0.3047, 0]], "relaxed_in": "r²SCAN", "starting_structure": "a measured one from the Crystallography Open Database"}, "values": {"band_gap_by_HISS_in_eV": 5.48, "excess_of_the_least_direct_gap_over_the_band_gap_by_HISS_in_eV": 1.0}, "notes_on_the_results": {"notes": ["Band gap (HISS): 5.48 eV, indirect, from a point near k = (0.14, 0.14, 0.04) to a point near k = (0.4, 0.4, 0.5). The least direct gap is 6.48 eV, at a point near k = (0.36, 0.36, 0.5). r²SCAN's own gap is 4.38 eV, and its least direct gap is 5.26 eV. Here k is in the reciprocal axes of the conventional cell."]}, "run_times": {"this_calculation": ["HISS single point with band energies (6 atoms, 108 k-points, bands at 6 k-points): 18 s on 16 vCPUs (AMD EPYC)."]}}